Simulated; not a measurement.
{"formula": "YZr2Zn9", "space_group": "R-3m", "property": "magnetic moments under pressure", "method": {"name": "r²SCAN, from cells of slightly less and more volume with the shape and atoms relaxed, at 0 K", "program": "dft", "known_error": "In our tests of r²SCAN on three strongly magnetic metals, the net moment's fall with pressure was within 12% of the measured one in two of them, but three times too small in YFe₂, and in 29 crystals whose d ln m/d ln V was 1 or more, another meta-GGA found no magnetic order in half, and typically differed by a factor of two in the rest."}, "notes": ["The remaining notes are on the crystal's structure and ground state.", "r²SCAN can give a metal moments that are too large, or that the real one lacks, and can choose the wrong order."], "structure": {"cell": {"a": 5.239, "c": 24.998}, "sites": [["Y", "3a", 0, 0, 0], ["Zr", "6c", 0, 0, 0.1448], ["Zn", "3b", 0, 0, 0.5], ["Zn", "6c", 0, 0, 0.3352], ["Zn", "18h", 0.1633, 0.8367, 0.2488]], "relaxed_in": "r²SCAN", "starting_structure": "a calculated one from the Alexandria database"}, "values": {"log_moment_slope_with_log_volume": 0.32, "hydrostatic_bulk_modulus_GPa": 103}, "ground_state": {"method": "r²SCAN", "program": "dft", "energy_above_hull_meV_per_atom": 0, "magnetic_order": "ferromagnetic"}, "notes_on_the_results": {"notes": ["With 2% less and more volume (steps of 0.02 in ln V), and the shape and atoms relaxed, in the same magnetic order, the pressure changes by +2.15 and −1.96 GPa, which is a bulk modulus of 103 GPa. Each 1% of volume changes a by 0.34% and c by 0.33%.", "The integral of the spin density's size, which is 0.20 μB per atom, changes by −0.63% when squeezed and by +0.66% when stretched, so d ln m/d ln V is 0.32. The net moment changes by −0.005 and +0.006 μB per formula unit."]}, "run_times": {"this_property": ["r²SCAN relaxation in a fixed cell, 5 runs (12 atoms, 500 k-points, spin-polarised): from 21 s (2 steps) to 32 s (3 steps) on 16 vCPUs (AMD EPYC), summing to 2.3 min."]}}